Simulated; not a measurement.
{"formula": "Fe2(C2O4)(HPO4)2·4H2O", "space_group": "P2_1/c", "property": "band gap and magnetic moments under pressure", "method": {"name": "r²SCAN+U+rVV10 (U = 2.5 eV on Fe), from cells of slightly less and more volume with the shape and atoms relaxed, at 0 K", "program": "dft", "known_error": "In our tests of r²SCAN on nine mostly stiff crystals without moments, the gap's dE/d ln V was on average 1.0 eV from the measured one and its dE/dP 7 meV per GPa, though a soft crystal's error per GPa can be many times that, and those tests say nothing of a magnet's slopes."}, "notes": ["The remaining notes are on the crystal's structure and ground state.", "In our tests on oxides, the gap in r²SCAN with a U missed measured ones by 0.5 eV on average, and was about as often too wide as too narrow.", "r²SCAN+U+rVV10 can choose the wrong magnetic order, or give one to a crystal that really has none."], "caution": "Some of these results are doubtful; see the notes after them.", "structure": {"cell": {"a": 8.035, "b": 6.553, "c": 12.183, "beta": 110.7}, "sites": [["Fe", "4e", 0.1768, 0.1847, 0.4046], ["H", "4e", 0.1019, 0.5703, 0.3491], ["H", "4e", 0.1711, 0.5436, 0.4901], ["H", "4e", 0.2537, 0.4962, 0.6793], ["H", "4e", 0.3489, 0.6962, 0.1819], ["H", "4e", 0.4227, 0.52, 0.6502], ["C", "4e", 0.4571, 0.6024, 0.9741], ["P", "4e", 0.1909, 0.0739, 0.674], ["O", "4e", 0.0552, 0.5748, 0.1918], ["O", "4e", 0.1041, 0.0196, 0.9135], ["O", "4e", 0.1326, 0.1538, 0.5498], ["O", "4e", 0.2284, 0.2473, 0.2601], ["O", "4e", 0.2935, 0.599, 0.9146], ["O", "4e", 0.3059, 0.9188, 0.1338], ["O", "4e", 0.3715, 0.5478, 0.2054], ["O", "4e", 0.4434, 0.2447, 0.0042]], "relaxed_in": "r²SCAN+U+rVV10 (U = 2.5 eV on Fe)", "starting_structure": "a measured one from the Crystallography Open Database"}, "values": {"gap_slope_with_pressure_meV_per_GPa": null, "gap_slope_with_log_volume_eV": null, "least_direct_gap_slope_with_log_volume_eV": null, "log_moment_slope_with_log_volume": null, "hydrostatic_bulk_modulus_GPa": null}, "ground_state": {"method": "r²SCAN+U+rVV10", "program": "dft", "energy_above_hull_meV_per_atom": 23, "band_gap_eV": 2.93, "magnetic_order": "antiferromagnetic"}, "notes_on_the_results": {"notes": ["Under pressure the structure rearranges, with atoms moving by up to 0.23 Å, so the numbers that follow may be far off, and don't count as results. With 2% less and more volume (steps of 0.02 in ln V), and the shape and atoms relaxed, in the same magnetic order, the pressure changes by +0.49 and −0.69 GPa, which is a bulk modulus of 29.5 GPa. Each 1% of volume changes a by 0.76%, b by 0.37% and c by 0.19%, and the angles too. The r²SCAN+U+rVV10 gap changes by +13 meV when squeezed and by −13 meV when stretched, so dE/d ln V is −0.64 eV and dE/dP is 21.8 meV per GPa. The least direct gap changes by +14 meV when squeezed and by −14 meV when stretched, so its dE/d ln V is −0.69 eV and its dE/dP is 23.5 meV per GPa. The integral of the spin density's size, which is 0.31 μB per atom, changes by +0.02% when squeezed and by −0.01% when stretched, so d ln m/d ln V is −0.01.", "Its elastic constants didn't settle whether the structure is mechanically stable, and these results are for it with its symmetry kept."]}, "run_times": {"this_property": ["r²SCAN+U+rVV10 relaxation in a fixed cell, 9 runs (64 atoms, 72 k-points, spin-polarised): from 3.1 min (6 steps) to 10 min (8 steps) on 16 vCPUs, summing to 56 min.", "r²SCAN+U+rVV10 single point with band energies, 3 runs (64 atoms, 72 k-points, spin-polarised): from 80 s to 2.3 min (both of those: bands at 40 k-points) on 16 vCPUs (AMD EPYC), summing to 5.0 min.", "Together these used 16 vCPU-hours."]}}